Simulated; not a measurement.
{"material": "amorphous SiO₂/largely crystalline HfO₂ with an oxide layer of Hg, at 3.6×10¹⁴ cations/cm²", "family": "thinner and thicker dipole layers between amorphous silica and largely crystalline hafnia", "design": {"dopant": "Hg", "codopant": null, "share": 50, "cations": 4}, "added_cations_1e14_per_cm2": {"Hg": 3.63}, "method": "Learned potentials made this structure. NEP89 quenched the two films, and PET-MAD relaxed them, and then, with every mass set to 25 u, melted the middle of the stack at 5000 K, held it at 3200 K for 4.5 ps, cooled it to 1400 K in 9 ps and then to 100 K, and relaxed it. r²SCAN at 500 eV (PAW, Γ point, dipole correction) then relaxed it for up to 12 steps, towards 0.12 eV/Å. Atoms tagged 0 stayed where the potentials put them, and those tagged 2 moved as one body. The undoped stacks' and crystalline oxides' values were calculated beforehand in the DFT code, with the same PAW files. A threshold shift is the vacuum step of a blank, which is the same stack with a layer of HfO₂, less this stack's. The blank's layer has as many cations as this one. What HSE06 adds to the blank is taken from a blank with eight. No cell was tested for whether bonds still join the silica to the hafnia.", "check_against_measurements": "At this dose the method failed its check. With La, Al and Y, mean shifts from the blank were 0.165 V off, where predicting no shift gives 0.166, though the three came out in the measured order. From the stack with no layer, which wasn't the check's zero, they were 0.05 V off. The measured values were interpolated or scaled from other doses, and the other elements and quantities are unchecked at this one. No measured shift was compared for Hg.", "limits": "There is no silicon channel, gate metal or fixed charge, and the layer was put at the interface by hand. The potentials have no explicit long-range electrostatics. PET-MAD's energies favour large dipoles more than r²SCAN's do, so it probably exaggerates differences between layers. The slab's free faces can set its gap. The melt's height is fixed by an assumed volume for each oxide, which the added thickness mostly repeats.", "note": "This is one small glass. Its step scatters from glass to glass by 0.6 to 1.2 V, depending on the layer, so only the mean of many is a prediction. A state's shares are as the DFT code divides it among the atoms, and another division would give other shares.", "zero_of_the_shifts": "The blank only adds HfO₂ to HfO₂, which should shift nothing, yet its vacuum step lies 0.21 ± 0.05 V from that of the stack with no layer, for an unknown cause. So the zero of these shifts is unsure by about that much, and those from the blank were mostly more negative than the measured ones.", "threshold_shift_of_all_cells_V": {"mean": -0.625, "standard_error": 0.087, "cells": 96, "mean_from_the_stack_with_no_layer": -0.365}, "r2SCAN": {"vacuum_step_hafnia_less_silica_eV": -1.205, "slab_gap_eV": 1.419, "highest_filled_state_shares": {"Si": 0.0, "O": 0.85, "Hf": 0.04, "Hg": 0.1}, "lowest_empty_state_shares": {"Si": 0.01, "O": 0.41, "Hf": 0.01, "Hg": 0.56}, "threshold_shift_V": 0.024, "largest_force_left_eV_per_angstrom": 0.55, "dopants": {"Hg": {"effective_coordination_number": 2.7, "oxygen_bond_angstrom": 2.197, "share_of_its_oxygens_on_Si": 0.1, "share_of_its_oxygens_on_Hf": 0.8}}, "Si_O_Si_bridges": 46, "oxygens_on_one_Si": 4, "O_O_bonds": 1}, "structure_from_the_learned_potentials": {"cell_angstrom": [10.5, 10.5, 28.0], "elements": "Si O O O O O O O O O Si Si O Si O O O O O Si O O Si Si Si O O Si O O O O O Si Si Si Si O O O Si O Si O O Si O Si O O O O O O O Si Si O O Si O Si Si O O Si O O O O O Si Hf Hf O Hf Hf O O O Hf O Hf O O O O O O O O O O O Hf Hf O O O O O O O O O O O Hf O O O Hf O Hf Hf O Hf O O Hf O Hf Hf O O Hf O O Hf O O Hf Hf O Hf O O O Hf O Hf O O Hf Hg O Hg O Hg O Hg O", "tags": "01001000000011111010000110011010001111010101011010101011001001100001111011121212221222222221112211222112122112121211121212221112211121211112122111111111", "positions_angstrom": [[1.001, 0.464, 6.293], [0.774, 9.234, 9.994], [0.733, 9.462, 5.667], [10.414, 1.648, 5.952], [2.699, 9.301, 11.773], [9.079, 9.995, 8.63], [3.467, 5.588, 7.506], [7.79, 6.24, 5.305], [2.524, 7.428, 5.68], [0.857, 7.606, 7.618], [3.625, 1.691, 6.757], [9.263, 5.832, 5.888], [9.292, 1.946, 12.358], [4.144, 9.485, 11.092], [6.724, 1.293, 12.456], [7.532, 3.821, 12.251], [6.72, 6.226, 11.873], [1.061, 4.887, 7.855], [7.524, 8.882, 10.453], [0.24, 6.236, 8.248], [2.949, 3.075, 7.244], [9.174, 3.035, 7.985], [0.988, 7.881, 6.016], [7.871, 5.156, 11.431], [2.963, 4.835, 11.227], [4.939, 6.402, 5.357], [7.831, 2.153, 5.927], [0.112, 1.284, 11.763], [0.039, 6.498, 9.794], [4.55, 7.909, 7.437], [4.601, 0.556, 10.764], [6.599, 3.22, 7.985], [0.977, 0.293, 7.899], [2.572, 4.368, 8.118], [7.775, 2.266, 11.81], [0.05, 10.423, 9.164], [0.206, 6.3, 11.38], [8.478, 9.568, 11.29], [10.41, 6.859, 5.295], [5.102, 8.389, 11.861], [3.802, 6.824, 6.472], [7.819, 2.284, 10.157], [9.294, 2.764, 6.361], [7.947, 4.798, 9.814], [5.089, 1.95, 6.089], [5.401, 6.892, 11.231], [2.938, 4.235, 9.697], [7.906, 3.385, 8.962], [0.348, 10.293, 12.395], [3.947, 0.714, 7.99], [5.081, 0.514, 16.316], [9.305, 6.053, 7.512], [0.004, 1.199, 10.143], [6.349, 5.993, 7.467], [1.433, 2.118, 12.065], [2.198, 2.922, 13.238], [7.565, 9.588, 8.961], [6.233, 4.165, 5.53], [1.46, 5.324, 11.558], [6.339, 5.727, 5.86], [6.504, 0.295, 8.735], [4.9, 0.166, 9.16], [1.088, 9.121, 11.576], [2.498, 0.951, 5.845], [7.126, 8.416, 7.942], [6.422, 2.822, 6.398], [9.533, 4.225, 5.636], [9.309, 5.735, 11.933], [5.701, 6.94, 9.675], [4.034, 6.039, 11.397], [4.331, 9.149, 9.494], [5.906, 7.376, 8.172], [2.081, 2.688, 18.594], [0.141, 3.587, 15.758], [2.01, 6.477, 15.636], [8.899, 7.08, 22.276], [5.622, 7.316, 18.656], [1.896, 8.334, 20.692], [3.563, 7.115, 18.669], [1.899, 0.36, 20.886], [3.648, 9.746, 21.175], [5.398, 8.334, 20.694], [8.857, 8.833, 18.436], [0.151, 5.93, 22.699], [3.648, 3.124, 22.646], [8.898, 5.608, 20.89], [0.148, 8.37, 22.648], [5.397, 3.084, 20.69], [7.144, 3.122, 22.646], [7.148, 8.373, 22.651], [3.65, 0.683, 22.7], [1.566, 8.999, 16.772], [6.646, 1.818, 18.475], [1.091, 3.793, 14.046], [3.648, 4.495, 21.175], [0.148, 9.745, 21.178], [10.5, 4.449, 19.12], [0.593, 7.688, 12.134], [0.149, 3.122, 22.644], [7.147, 0.683, 22.705], [1.899, 3.085, 20.69], [7.78, 7.042, 18.372], [8.932, 3.484, 17.139], [3.649, 5.933, 22.702], [0.072, 7.091, 18.175], [8.897, 8.335, 20.694], [5.4, 0.359, 20.886], [8.676, 2.258, 18.659], [1.77, 3.639, 16.862], [5.397, 5.609, 20.887], [9.778, 5.582, 16.154], [7.148, 9.745, 21.18], [2.152, 1.079, 17.173], [1.9, 7.08, 22.274], [5.39, 3.569, 18.384], [0.228, 1.792, 18.635], [5.367, 0.187, 18.248], [8.897, 0.358, 20.891], [7.01, 9.561, 19.127], [5.399, 1.83, 22.274], [3.63, 9.759, 19.077], [8.898, 1.831, 22.275], [5.398, 7.08, 22.276], [7.147, 5.934, 22.7], [4.062, 1.862, 18.442], [3.68, 1.837, 16.076], [5.494, 8.686, 17.314], [0.149, 0.683, 22.7], [1.899, 1.832, 22.273], [0.238, 9.545, 19.059], [9.495, 8.9, 16.468], [0.262, 0.292, 17.066], [7.147, 4.496, 21.175], [5.5, 5.591, 17.666], [0.149, 4.496, 21.174], [10.38, 1.63, 15.669], [3.565, 4.208, 19.114], [8.814, 0.388, 17.857], [9.072, 5.368, 18.125], [1.901, 5.61, 20.883], [0.33, 7.338, 16.233], [3.644, 8.374, 22.645], [8.897, 3.084, 20.691], [2.15, 8.448, 18.608], [3.775, 8.152, 14.597], [3.301, 3.787, 12.393], [3.665, 5.655, 16.518], [4.752, 3.448, 16.453], [6.404, 9.036, 15.363], [7.361, 4.302, 19.06], [7.41, 9.862, 13.183], [3.002, 1.953, 14.241]]}, "structure_after_r2SCAN": {"cell_angstrom": [10.5, 10.5, 28.0], "elements": "Si O O O O O O O O O Si Si O Si O O O O O Si O O Si Si Si O O Si O O O O O Si Si Si Si O O O Si O Si O O Si O Si O O O O O O O Si Si O O Si O Si Si O O Si O O O O O Si Hf Hf O Hf Hf O O O Hf O Hf O O O O O O O O O O O Hf Hf O O O O O O O O O O O Hf O O O Hf O Hf Hf O Hf O O Hf O Hf Hf O O Hf O O Hf O O Hf Hf O Hf O O O Hf O Hf O O Hf Hg O Hg O Hg O Hg O", "tags": "01001000000011111010000110011010001111010101011010101011001001100001111011121212221222222221112211222112122112121211121212221112211121211112122111111111", "positions_angstrom": [[1.001, 0.464, 6.293], [0.778, 9.205, 9.987], [0.733, 9.462, 5.667], [10.414, 1.648, 5.952], [2.699, 9.372, 11.775], [9.079, 9.995, 8.63], [3.467, 5.588, 7.506], [7.79, 6.24, 5.305], [2.524, 7.428, 5.68], [0.857, 7.606, 7.618], [3.625, 1.691, 6.757], [9.263, 5.832, 5.888], [9.343, 1.946, 12.352], [4.138, 9.496, 11.08], [6.749, 1.518, 12.696], [7.596, 3.911, 12.27], [6.72, 6.263, 11.838], [1.061, 4.887, 7.855], [7.465, 8.792, 10.406], [0.24, 6.236, 8.248], [2.949, 3.075, 7.244], [9.174, 3.035, 7.985], [0.988, 7.881, 6.016], [7.899, 5.224, 11.402], [2.984, 4.788, 11.216], [4.939, 6.402, 5.357], [7.831, 2.153, 5.927], [0.187, 1.243, 11.838], [0.098, 6.482, 9.802], [4.55, 7.909, 7.437], [4.688, 0.543, 10.784], [6.599, 3.22, 7.985], [0.977, 0.293, 7.899], [2.572, 4.368, 8.118], [7.835, 2.371, 11.862], [0.068, 10.414, 9.171], [0.269, 6.262, 11.378], [8.564, 8.972, 11.342], [10.41, 6.859, 5.295], [5.078, 8.38, 11.842], [3.802, 6.824, 6.472], [7.807, 2.305, 10.208], [9.294, 2.764, 6.361], [7.959, 4.807, 9.804], [5.089, 1.95, 6.089], [5.371, 6.879, 11.209], [2.961, 4.23, 9.682], [7.906, 3.385, 8.962], [0.278, 10.204, 12.397], [3.947, 0.714, 7.99], [5.811, 0.715, 16.276], [9.305, 6.053, 7.512], [0.083, 1.165, 10.207], [6.349, 5.993, 7.467], [1.538, 1.942, 12.306], [2.468, 2.842, 13.291], [7.565, 9.588, 8.961], [6.233, 4.165, 5.53], [1.466, 5.213, 11.582], [6.339, 5.727, 5.86], [6.504, 0.295, 8.735], [4.9, 0.17, 9.155], [1.104, 9.091, 11.564], [2.498, 0.951, 5.845], [7.126, 8.416, 7.942], [6.422, 2.822, 6.398], [9.533, 4.225, 5.636], [9.331, 5.792, 11.916], [5.613, 6.907, 9.652], [4.008, 6.034, 11.448], [4.286, 9.167, 9.483], [5.906, 7.376, 8.172], [2.87, 2.685, 18.683], [0.853, 3.596, 15.956], [2.664, 6.503, 15.403], [9.67, 7.141, 22.314], [6.405, 7.466, 18.649], [2.667, 8.396, 20.729], [4.275, 7.194, 18.554], [2.67, 0.421, 20.924], [4.419, 9.808, 21.213], [6.169, 8.396, 20.731], [9.604, 8.911, 18.5], [0.922, 5.992, 22.737], [4.419, 3.185, 22.684], [9.67, 5.669, 20.928], [0.919, 8.431, 22.686], [6.168, 3.145, 20.728], [7.915, 3.184, 22.684], [7.919, 8.434, 22.689], [4.421, 0.744, 22.738], [2.343, 8.977, 16.767], [7.403, 1.899, 18.473], [1.489, 3.831, 14.115], [4.42, 4.556, 21.213], [0.919, 9.806, 21.216], [11.275, 4.52, 19.129], [0.73, 7.629, 12.126], [0.92, 3.183, 22.682], [7.918, 0.744, 22.742], [2.67, 3.146, 20.728], [8.519, 7.138, 18.411], [9.631, 3.543, 17.193], [4.42, 5.994, 22.74], [0.758, 7.186, 18.24], [9.668, 8.396, 20.731], [6.171, 0.42, 20.924], [9.422, 2.315, 18.72], [2.664, 3.609, 16.859], [6.168, 5.67, 20.924], [10.578, 5.619, 16.267], [7.919, 9.806, 21.218], [2.919, 1.06, 17.223], [2.671, 7.141, 22.311], [6.17, 3.671, 18.412], [0.982, 1.892, 18.6], [6.146, 0.281, 18.256], [9.668, 0.42, 20.928], [7.743, 9.622, 19.162], [6.17, 1.891, 22.311], [4.434, 9.826, 19.11], [9.669, 1.892, 22.313], [6.169, 7.141, 22.314], [7.918, 5.995, 22.738], [4.826, 1.931, 18.448], [4.306, 2.009, 16.072], [6.273, 8.84, 17.284], [0.92, 0.744, 22.738], [2.67, 1.893, 22.311], [1.018, 9.636, 19.076], [10.246, 8.957, 16.496], [1.004, 0.33, 17.088], [7.918, 4.557, 21.213], [6.298, 5.689, 17.801], [0.92, 4.557, 21.212], [11.117, 1.66, 15.716], [4.304, 4.274, 19.125], [9.572, 0.437, 17.908], [9.797, 5.439, 18.219], [2.672, 5.671, 20.921], [1.011, 7.42, 16.309], [4.415, 8.435, 22.683], [9.668, 3.145, 20.729], [2.924, 8.58, 18.65], [4.176, 7.657, 14.615], [3.429, 3.659, 12.256], [4.166, 5.56, 16.865], [5.466, 3.557, 16.486], [6.048, 9.387, 15.082], [8.145, 4.35, 19.112], [7.422, 10.023, 12.736], [3.443, 2.021, 14.286]]}, "run_times": ["melt and quench of 2 cells with the learned potential PET-MAD, 64 runs (152 atoms): 1,968 to 5,319 s each on 4 vCPUs (AMD EPYC, Intel Xeon).", "r²SCAN relaxation, 122 runs (152 atoms): 125 to 1,780 s each on 16 vCPUs (AMD EPYC, Intel Xeon).", "HSE06 single point, 4 runs (152 atoms): 335 to 426 s each on 16 vCPUs (AMD EPYC)."]}